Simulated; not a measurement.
{"formula": "Fe2InCl8", "space_group": "Cm", "property": "effective masses", "method": {"name": "r²SCAN+U+rVV10 without spin–orbit coupling or phonons, as the bare bands' conductivity masses, averaged over each edge's carriers at 300 K", "program": "The DFT code and BoltzTraP2 26.3.1"}, "notes": ["A carrier's mass is the harmonic mean over directions.", "The distance to the next band is the least at one k-point, among the states within 0.1 eV of the edge.", "A density-of-states mass is that of one band with both spins which would hold as many carriers.", "Spin–orbit coupling on its heavy atoms can change the masses markedly.", "The moments are held in their order, which a real crystal may have lost at 300 K. Another order, even of nearly the same energy, can halve or double a heavy mass.", "Values are capped at 50 mₑ. A heavier mass is only rough, and the interpolation's noise can make it far too light.", "These masses can depend strongly on the U, and with the same U two codes differed by a quarter in one of our tests. Real carriers in such a crystal may hop as small polarons, which are left out.", "Coordinates of k are in the reciprocal axes of the conventional cell.", "The remaining notes are on the crystal's structure and ground state.", "In our tests on five chlorides and bromides, the gap in r²SCAN with a U was up to 1.5 eV too narrow.", "r²SCAN+U+rVV10 can choose the wrong magnetic order, or give one to a crystal that really has none.", "With a U, an order of the d orbitals can distort a crystal far more than it really does."], "caution": "Some of these results are doubtful; see the notes after them.", "values": {"electron_mass_mₑ": 11, "electron_masses_by_direction_mₑ": {"along c": 4.2, "along b": 39, "normal to the bc plane": "over 50"}, "electron_density_of_states_mass_mₑ": 5.7, "effective_density_of_conduction_states_at_300_K_per_cm3": 3.4e+20, "conduction_bottom_at": "zone-boundary point k = (1, 0, −0.5)", "distance_to_the_next_conduction_band_of_its_spin_eV": 0.03, "distance_to_the_conduction_bottom_of_the_other_spin_eV": 1.62, "hole_mass_mₑ": 9.2, "hole_masses_by_direction_mₑ": {"at 4° from c": 3.7, "along b": 23, "at 4° from the normal to the bc plane": "over 50"}, "hole_density_of_states_mass_mₑ": 7.4, "effective_density_of_valence_states_at_300_K_per_cm3": 5e+20, "valence_top_at": "zone-boundary point k = (0.5, 0.5, 0)", "distance_to_the_next_valence_band_of_its_spin_eV": 0.86, "distance_to_the_valence_top_of_the_other_spin_eV": 0.56}, "structure": {"cell": {"a": 13.075, "b": 7.239, "c": 6.109, "beta": 92.4}, "sites": [["Fe", "2a", 0, 0, 0], ["Fe", "2a", 0.355, 0, 0.209], ["In", "2a", 0.1772, 0, 0.614], ["Cl", "2a", 0.0149, 0, 0.3796], ["Cl", "2a", 0.3539, 0, 0.8433], ["Cl", "2a", 0.5119, 0, 0.3226], ["Cl", "2a", 0.8393, 0, 0.883], ["Cl", "4b", 0.105, 0.2361, 0.8536], ["Cl", "4b", 0.2662, 0.2327, 0.3622]], "relaxed_in": "r²SCAN+U+rVV10 (U = 2.5 eV on Fe)", "starting_structure": "a guess, made by putting other elements into a known structure and scaling its cell"}, "ground_state": {"method": "r²SCAN+U+rVV10", "program": "dft", "energy_above_hull_meV_per_atom": 109, "magnetic_order": "ferromagnetic", "kind_of_order_is_decided_in_this_method": false}, "notes_on_the_results": {"notes": ["Electrons, whose edge lies at the zone-boundary point k = (1, 0, −0.5): 4.20 mₑ along c, 38.8 along b and 61 normal to the bc plane, with a harmonic mean of 10.7. Their density-of-states mass, that of one band with both spins which would hold as many carriers as all their valleys do, is 5.73 mₑ. At the edge's own wavevector, the next band of its spin lies 0.14 eV higher. Among the states within 0.1 eV of the edge, that vertical distance falls to about 0.03 eV. The other spin's edge lies about 1.62 eV higher.", "Holes, whose edge lies at the zone-boundary point k = (0.5, 0.5, 0): 3.69 mₑ at 4° from c, 23.1 along b and 74 at 4° from the normal to the bc plane, with a harmonic mean of 9.16. Their density-of-states mass, that of one band with both spins which would hold as many carriers as all their valleys do, is 7.38 mₑ. At the edge's own wavevector, the next band of its spin lies 1.21 eV lower. Among the states within 0.1 eV of the edge, that vertical distance falls to about 0.86 eV. The other spin's edge lies about 0.56 eV lower.", "The remaining notes are on the crystal's structure and ground state.", "The crystal's relaxation began in space group C2/m with 11 atoms in the primitive cell, and didn't keep that symmetry.", "The magnetic order is undecided, since an order that lay near or below parallel spins in rougher runs has no final run on this structure."], "on_the_method": {"known_error": "We have no test on magnets or on bands as narrow as its electrons' and holes', whose masses depend strongly on the functional and the U, and whose real carriers often hop as small polarons."}}, "run_times": {"this_property": ["r²SCAN+U+rVV10 single point with band energies, 5 runs (11 atoms, 144 k-points, spin-polarised): from 23 s (bands at 1 k-point) to 2.0 min (bands at 320 k-points) on 16 vCPUs (Intel Xeon), summing to 5.4 min.", "BoltzTraP2, band interpolation and Boltzmann transport (11 atoms, 6 bands, 311 irreducible k-points): 7 s on 4 vCPUs (Intel Xeon).", "Together these used 87 vCPU-minutes."]}}